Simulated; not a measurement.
{"formula": "Sc2CuGa", "space_group": "P4/mmm", "property": "relaxed structure and formation energy", "method": {"name": "r²SCAN", "program": "dft", "known_error": "On alloys and other crystals with few anions or none in our tests, it missed measured formation enthalpies by 0.05 eV per atom and volumes by 1.5% on average. Its competing phases and elements may have used any of our builds. Put on one zero, their energies agreed within 0.13 meV per atom in nine of ten, but about one magnetic run in fifty ended in another state."}, "notes": ["A learned potential took the relaxation's first steps, and DFT finished it. No distortion of lower symmetry was looked for, except any that an order of spins or orbitals brings, so the crystal may be unstable against one.", "The hull is built from a list of measured and predicted phases of these elements, in the same method. Most of those were relaxed by a learned potential and then loosely by DFT, which in a few left the potential's cell as it was.", "In our tests the cohesive energies of 22 transition metals missed by 0.4 eV per atom on average, and a compound carries its elements' errors in proportion.", "The states at the Fermi level are averaged over about 0.1 eV.", "The formation energy is relative to hcp Sc (ferromagnetic in r²SCAN, unlike the real metal; the moments lower that metal by about 40 meV per Sc atom), fcc Cu and α-Ga."], "values": {"formation_energy_eV_per_atom": -0.479, "energy_above_hull_meV_per_atom": 19, "cohesive_energy_eV_per_atom": 4.18, "band_gap_eV": 0.0, "states_at_fermi_level_per_eV_per_atom": 0.58, "unenhanced_sommerfeld_coefficient_mJ_per_K2_per_mol_of_atoms": 1.38, "density_g_per_cm3": 5.19, "volume_Å3_per_atom": 17.85, "magnetic_order": "none", "dimensions_of_bonding": 3, "is_polar": false, "nearest_neighbours_Å": {"Sc–Cu": 2.8, "Sc–Ga": 2.9}, "neighbours": {"Sc": "4 Cu at 2.80 Å, 4 Ga at 2.90 Å and 6 Sc (1 at 3.19, 4 at 3.26 and 1 at 3.52 Å)", "Cu": "8 Sc at 2.80 Å, 4 Cu at 3.26 Å and 2 Ga at 3.36 Å", "Ga": "8 Sc at 2.90 Å, 4 Ga at 3.26 Å and 2 Cu at 3.36 Å"}, "lowest_mixture_of_other_formulas": [{"formula": "Sc3Ga2", "space_group": "I4/mcm", "share_of_atoms": 0.417, "formation_energy_eV_per_atom": -0.643, "structure_is_from": "the Materials Project"}, {"formula": "ScCu", "space_group": "Pm-3m", "share_of_atoms": 0.333, "formation_energy_eV_per_atom": -0.27, "structure_is_from": "the Materials Project"}, {"formula": "ScCuGa", "space_group": "Imm2", "share_of_atoms": 0.25, "formation_energy_eV_per_atom": -0.561, "structure_is_from": "Alexandria"}], "energy_above_that_mixture_meV_per_atom": 19}, "structure": {"cell": {"a": 3.262, "c": 6.71}, "sites": [["Sc", "2g", 0, 0, 0.2378], ["Cu", "1c", 0.5, 0.5, 0], ["Ga", "1d", 0.5, 0.5, 0.5]], "relaxed_in": "r²SCAN", "before_relaxation": {"source": "a calculated one from the Alexandria database", "space_group": "P4/mmm", "cell": {"a": 3.268, "c": 6.801}, "sites": [["Sc", "2g", 0, 0, 0.2385], ["Cu", "1c", 0.5, 0.5, 0], ["Ga", "1d", 0.5, 0.5, 0.5]]}}, "notes_on_the_results": {"notes": ["Another structure of this formula, one from the Materials Project in space group Fm-3m, lies 17 meV per atom below the crystal. That structure has a formation energy of −0.496 eV per atom and 17.9 Å³ per atom, and is listed with 4 atoms in its primitive cell. On its own mesh of k-points, that structure's gap is zero in r²SCAN.", "No lower state came from starting with parallel or opposed spins."]}, "run_times": {"relaxation_and_ground_state": ["The learned potential PET-MAD, first guess at the structure, which DFT may not use (4 atoms): 17 s on 4 vCPUs (AMD EPYC).", "r²SCAN single point, 12 runs: from 3 s (4 atoms, 512 k-points, light settings) to 12 s (8 atoms, 256 k-points, spin-polarised, light settings) on 4 vCPUs, summing to 76 s.", "r²SCAN relaxation (4 atoms, 512 k-points, 5 steps): 12 s on 4 vCPUs (Intel Xeon).", "r²SCAN relaxation (4 atoms, 2,800 k-points, 5 steps): 10 s on 16 vCPUs (Intel Xeon).", "r²SCAN single point with band energies (4 atoms, 576 k-points, bands at 269 k-points): 9 s on 4 vCPUs (Intel Xeon).", "Together these used 10 vCPU-minutes."]}}